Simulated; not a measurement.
{"material": "amorphous Ti₆₃Al₂₈P₉", "family": "amorphous metals", "design": {"base": "Ti", "second": "Al", "second_percent": 28, "third": "P", "third_percent": 9, "fourth": null, "fourth_percent": 0}, "nominal_atomic_percent": {"Al": 28.0, "P": 9.0, "Ti": 63.0}, "method": "One cell of this glass, which learned potentials quenched from the melt and DFT then relaxed. One cell's values scatter about the glass's. So fast a quench leaves more disorder than a real glass has, and the composition may really crystallise or unmix. VASP then calculated the cells in r²SCAN at one k-point, without spin. A cell counts as relaxed if no force is over 0.15 eV/Å. For the moduli, our DFT code relaxed the atoms of this cell further, to a tolerance of 0.01 eV/Å, in r²SCAN at one k-point, at VASP's volume and with spin treated as in VASP. No atom moved by more than 0.04 Å. Our DFT code then relaxed the atoms again under each of six strains, at ±1%. A cell gives no moduli if an atom then moves by over 0.15 Å. One k-point is coarse for a metal, so a finer mesh could move the moduli either way. The moduli are Voigt's averages, an upper bound. Neighbours are counted within the mean of their solid-angle shells (but within 0.4 Å of the sum of their covalent radii for a pair of B or P with B, Si, P or Ge), and their means are over the atoms. The mean bond length averages each kind of bond's median. The formation energy is from the elements' crystals and molecules, whose runs had their own cutoff and k-meshes, with no correction.", "check_against_measurements": {"summary": "Against measurements on amorphous metals, this method's mean error, and its root-mean-square error in a change, were: density 3% high and 9% (31 cases); Young's modulus 9% low and 17% (58 cases, and 2 with no value). Over amorphous materials of all sorts, they were 1% high and 2% for 50 bond lengths, and 1% high and 13% for 53 coordination numbers. No formation energy or thermal conductivity was compared. Magnetisations were compared almost only for alloys rich in Fe, Co and Ni. The spins start parallel, so a dilute alloy can keep a moment here and really be no ferromagnet, as Co₄₅Y₅₅ did, with 0.12 T. Moduli for which DFT relaxed the atoms under strain, as here, weren't compared with measurements. In those that were, a learned potential proposed how the atoms shift, which relaxes them less fully, and so gives stiffer values. So this record's method is probably further below measured moduli, on average, than that comparison shows.", "properties": {"density": {"bar": "missed, with an error in a change of 9%, against a bar of 5.5% and 80% for predicting no change", "least_change_taken_as_resolved": "10%"}, "Young's modulus": {"bar": "unchecked", "least_change_taken_as_resolved": "22%"}}}, "atoms_in_the_cell": {"Al": 27, "P": 9, "Ti": 61}, "density_g_per_cm3": 4.12, "youngs_modulus_gpa": 117.019, "mean_coordination": 12.124, "mean_bond_length_angstrom": 2.847, "formation_energy_ev_per_atom": -0.394, "bulk_modulus_gpa": 117.676, "shear_modulus_gpa": 43.851, "failures": [], "structure_from_the_learned_potential": {"cubic_cell_side_angstrom": 11.665, "positions_angstrom": {"Al": [[6.812, 4.434, 3.835], [8.57, 4.818, 10.264], [11.503, 2.311, 1.752], [1.595, 3.576, 11.424], [2.472, 6.556, 8.266], [6.146, 2.808, 5.976], [0.088, 6.128, 6.306], [5.173, 7.136, 4.529], [10.143, 9.695, 8.066], [4.92, 7.663, 7.211], [6.615, 9.177, 0.596], [8.156, 4.039, 7.71], [9.58, 7.563, 3.253], [4.502, 4.936, 7.403], [10.99, 11.349, 1.103], [2.915, 4.125, 9.286], [6.842, 0.685, 4.362], [2.498, 8.884, 9.948], [1.101, 2.207, 8.399], [3.88, 7.541, 0.411], [10.13, 8.207, 5.792], [7.7, 7.88, 5.147], [10.345, 6.936, 10.501], [11.136, 5.211, 2.821], [10.713, 3.788, 6.893], [4.419, 6.115, 9.967], [11.447, 7.39, 1.212]], "P": [[8.301, 11.217, 8.133], [5.38, 1.418, 9.032], [3.358, 10.965, 2.452], [2.186, 2.596, 4.869], [2.796, 7.457, 3.181], [10.825, 0.464, 5.011], [3.885, 11.201, 6.309], [2.015, 11.131, 10.91], [7.416, 1.802, 1.742]], "Ti": [[7.815, 1.754, 9.268], [1.894, 5.824, 1.521], [9.204, 2.261, 0.096], [5.84, 3.807, 9.637], [9.332, 5.334, 4.922], [8.958, 5.999, 1.139], [4.148, 4.147, 4.898], [0.281, 10.042, 5.978], [3.957, 10.983, 8.817], [10.898, 4.546, 0.159], [7.021, 6.959, 2.632], [2.398, 3.337, 2.484], [10.228, 2.82, 9.357], [9.323, 0.708, 3.028], [1.524, 6.445, 10.814], [1.161, 0.436, 3.332], [6.555, 11.012, 9.976], [6.223, 0.234, 7.012], [4.156, 4.149, 0.234], [10.429, 0.832, 7.441], [3.202, 1.603, 10.163], [0.154, 5.01, 9.096], [6.54, 6.568, 11.513], [5.797, 11.526, 2.069], [0.335, 1.289, 10.852], [5.671, 9.802, 5.171], [9.064, 3.48, 2.739], [4.482, 5.549, 2.54], [0.88, 11.056, 8.668], [8.147, 11.383, 0.586], [0.55, 7.712, 4.057], [4.004, 0.935, 4.307], [5.779, 1.64, 11.529], [6.832, 6.464, 8.764], [6.9, 4.125, 0.833], [1.762, 9.288, 1.423], [9.762, 11.597, 10.149], [8.722, 10.77, 5.602], [5.352, 8.651, 9.725], [9.36, 8.945, 0.909], [1.887, 4.201, 6.75], [2.872, 1.197, 1.046], [6.691, 5.629, 6.181], [8.324, 8.703, 10.028], [2.702, 9.753, 4.472], [7.264, 8.996, 7.573], [11.358, 2.888, 4.441], [4.237, 10.441, 0.069], [2.787, 6.901, 5.697], [1.614, 0.562, 6.183], [2.605, 9.245, 7.203], [10.759, 9.964, 3.449], [9.366, 6.546, 7.801], [7.799, 9.79, 3.078], [3.713, 2.089, 7.189], [8.837, 2.345, 5.49], [5.187, 2.668, 2.524], [11.502, 9.522, 10.788], [1.724, 5.153, 4.191], [0.283, 7.872, 8.438], [4.769, 8.906, 2.583]]}}, "structure_relaxed_by_dft": {"cubic_cell_side_angstrom": 11.654, "positions_angstrom": {"Al": [[6.827, 4.127, 3.994], [8.534, 4.852, 10.254], [11.562, 2.355, 1.77], [1.62, 3.547, 11.49], [2.355, 6.497, 8.245], [6.281, 3.018, 6.675], [0.087, 6.194, 6.39], [5.1, 7.408, 4.611], [10.054, 9.736, 7.979], [4.804, 7.652, 7.266], [6.648, 9.131, 0.541], [8.322, 4.297, 7.7], [9.54, 7.511, 3.205], [4.394, 4.943, 7.351], [10.923, 11.361, 1.091], [2.904, 4.101, 9.322], [6.755, 1.084, 4.283], [2.483, 8.829, 9.915], [1.175, 2.104, 8.476], [3.834, 7.429, 0.409], [10.088, 8.248, 5.63], [7.632, 7.954, 5.141], [10.311, 6.935, 10.504], [11.13, 5.175, 2.843], [10.733, 3.764, 6.861], [4.367, 6.167, 9.876], [11.454, 7.335, 1.218]], "P": [[8.281, 11.325, 7.995], [5.407, 1.456, 8.967], [3.337, 10.877, 2.412], [2.178, 2.513, 4.95], [2.826, 7.411, 3.217], [10.843, 0.396, 5.015], [3.929, 11.167, 6.247], [2.049, 11.071, 10.902], [7.429, 1.774, 1.731]], "Ti": [[7.857, 1.914, 9.084], [1.916, 5.764, 1.594], [9.236, 2.211, 0.082], [5.799, 3.868, 9.628], [9.267, 5.397, 4.945], [8.927, 5.996, 1.114], [4.314, 3.718, 4.949], [0.312, 9.947, 5.942], [3.975, 10.941, 8.797], [10.853, 4.534, 0.092], [6.98, 6.688, 2.741], [2.547, 3.318, 2.584], [10.294, 2.886, 9.406], [9.351, 0.764, 3.053], [1.495, 6.409, 10.796], [1.134, 0.337, 3.296], [6.578, 11.007, 9.903], [6.21, 0.374, 6.886], [4.183, 4.299, 0.25], [10.484, 0.84, 7.408], [3.301, 1.598, 10.254], [0.077, 5.022, 9.082], [6.481, 6.517, 11.507], [5.81, 11.498, 2.044], [0.387, 1.234, 10.877], [5.778, 10.094, 4.88], [9.071, 3.487, 2.738], [4.428, 5.469, 2.771], [0.862, 10.927, 8.652], [8.16, 11.315, 0.536], [0.534, 7.631, 4.007], [3.922, 0.9, 4.178], [5.915, 1.64, 11.434], [6.784, 6.532, 8.716], [6.975, 4.102, 0.836], [1.774, 9.184, 1.442], [9.738, 0.021, 10.072], [8.623, 10.811, 5.455], [5.346, 8.657, 9.735], [9.364, 8.857, 0.877], [1.815, 4.09, 6.815], [2.863, 1.167, 1.115], [6.593, 5.69, 6.09], [8.305, 8.659, 9.972], [2.775, 9.647, 4.458], [7.13, 9.14, 7.555], [11.352, 2.821, 4.471], [4.261, 10.387, 0.039], [2.74, 6.826, 5.712], [1.602, 0.484, 6.221], [2.581, 9.229, 7.174], [10.699, 9.938, 3.409], [9.266, 6.874, 7.761], [7.83, 9.726, 2.965], [3.698, 2.049, 7.236], [8.795, 2.381, 5.565], [5.149, 2.643, 2.353], [11.436, 9.519, 10.806], [1.723, 5.03, 4.312], [0.243, 7.97, 8.508], [4.816, 8.869, 2.491]]}}, "run_times": ["tight r²SCAN relaxation in our DFT code, 6 runs (97 to 103 atoms): 24 to 141 s each on 16 vCPUs (AMD EPYC, Intel Xeon).", "r²SCAN relaxations in our DFT code at a strain of each sign, 23 runs (97 to 103 atoms): 47 to 202 s each on 16 vCPUs (AMD EPYC, Intel Xeon)."]}